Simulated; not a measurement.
{"formula": "Rb2ZnF4", "space_group": "I4/mmm", "property": "orbital make-up of the electronic states", "method": {"name": "r²SCAN, with Löwdin's projections of the states", "program": "our DFT code", "known_error": "In our tests on 61 crystals, our DFT code and VASP agreed within 0.05 eV on a centre and 1 point on a share nine times in ten, but another choice of orbitals often changes a share by 10 to 60% of itself, and typically moves a centre by 0.1 eV, or by 0.3 for an early metal's d and 0.7 for a metal's p."}, "notes": ["Our DFT code projects the states on free atoms' orbitals, made orthogonal by Löwdin's method, and our own script averages over energy, so counts and shares are approximate.", "A shell's centre is the mean energy of the middle 80% of its filled states, over all its element's atoms, and its marks are the means around their 10% and 90% points. Its count includes its share of the bonds, so a formally empty shell has one too.", "What a shell has below the lowest energy that is counted, as in the 2s bands of N, O and F, is left out, so its count can be short.", "In our tests against measurement (in arXiv:1505.05245 and arXiv:2007.11150), r²SCAN put the d states of Zn and Cd 1.6 to 3.2 eV too high.", "Energies are from the valence-band top, and states are counted down to −12 eV, or −17 for Rb 4p and Zn 3d. A shell may have gaps between its marks, so its centre is a mean and needn't be a level. Weight in a distant band can pull a mark far out, and the centre too.", "The shares of the highest filled and the lowest empty state are means over any states that are degenerate with them. Those within 0.3 eV can differ, since a flatter band nearby can outweigh that state.", "These states are calculated without spin–orbit coupling, which would split Rb 4p.", "The remaining notes are on the crystal's structure and ground state.", "The gap of a halide in r²SCAN is typically 25 to 35% too narrow, by our tests."], "caution": "Some of these results are doubtful; see the notes after them.", "values": {"filled_shells": {"Rb 4p": {"electrons_per_atom": 6.0, "centre_eV": -8.09, "lower_mark_eV": -8.3, "upper_mark_eV": -7.8}, "Zn 3d": {"electrons_per_atom": 10.0, "centre_eV": -3.12, "lower_mark_eV": -4.4, "upper_mark_eV": -1.0}, "F 2p": {"electrons_per_atom": 5.8, "centre_eV": -2.13, "lower_mark_eV": -4.3, "upper_mark_eV": -1.1}}, "shares_within_0.3_eV_of_the_valence_band_top_percent": {"F 2p": 61, "Zn 3d": 37, "the rest": 1}, "shares_within_0.3_eV_of_the_conduction_band_bottom_percent": {"F 2p": 4, "the rest": 96}, "shares_of_the_highest_filled_state_percent": {"F 2p": 60, "Zn 3d": 40}, "shares_of_the_lowest_empty_state_percent": {"F 2p": 2, "the rest": 97}}, "structure": {"cell": {"a": 4.131, "c": 13.675}, "sites": [["Rb", "4e", 0, 0, 0.3538], ["Zn", "2a", 0, 0, 0], ["F", "4c", 0, 0.5, 0], ["F", "4e", 0, 0, 0.147]], "relaxed_in": "r²SCAN", "starting_structure": "a calculated one from the Materials Project"}, "ground_state": {"method": "r²SCAN", "program": "our DFT code", "energy_above_hull_meV_per_atom": 0, "magnetic_order": "none"}, "notes_on_the_results": {"notes": ["The highest energy at which Rb 4p holds most of the states is −7.84 eV, and the next band begins 2.35 eV above that.", "The rest of the states lies in shells that aren't named, such as most elements' outer s, or in no orbital, as between the atoms. At the conduction-band bottom it is so large that the named shells are a poor description. Most metals' empty p shells aren't projected on, so their neighbours' counts and shares take in part of that weight."]}, "run_times": {"this_property": ["Our DFT code, r²SCAN single point with density of states (7 atoms, 7×7×7 k-mesh, 14×14×14 k-mesh for the density of states): 10 s on 16 vCPUs (Intel Xeon)."]}}